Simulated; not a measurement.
{"formula": "C20H16Cl6N4O4", "space_group": "P-1", "property": "spin–orbit splittings at the band edges", "method": {"name": "r²SCAN with spin–orbit coupling", "program": "dft", "known_error": "In our tests on 11 semiconductors with no atom heavier than tellurium, r²SCAN's split-off energies were typically 5% under the measured ones (in Carrier and Wei, arXiv:cond-mat/0403409), while its gaps are usually too narrow, and its spin splittings have had only one test against measurement (Sakano et al., arXiv:1205.3005)."}, "notes": ["The bands, and so the gap, were made self-consistent with spin–orbit coupling, with no atom moved.", "The crystal has an inversion, which with time reversal keeps every level twofold, so no band's spins are split.", "Coordinates of k are in the reciprocal axes of the conventional cell."], "caution": "The crystal's structure or ground state is in some doubt; see the notes after the results.", "structure": {"cell": {"a": 7.308, "b": 8.827, "c": 9.275, "alpha": 98.99, "beta": 95.16, "gamma": 102.04}, "sites": [["C", "2i", 0.0328, 0.017, 0.1566], ["C", "2i", 0.048, 0.872, 0.9028], ["C", "2i", 0.0807, 0.8874, 0.0715], ["C", "2i", 0.23, 0.7124, 0.4764], ["C", "2i", 0.2389, 0.4452, 0.7767], ["C", "2i", 0.2543, 0.4749, 0.0335], ["C", "2i", 0.3057, 0.3098, 0.769], ["C", "2i", 0.3222, 0.341, 0.0335], ["C", "2i", 0.3499, 0.2559, 0.8992], ["C", "2i", 0.4234, 0.115, 0.8926], ["H", "2i", 0.1331, 0.7218, 0.558], ["H", "2i", 0.1688, 0.6304, 0.9055], ["H", "2i", 0.2032, 0.4946, 0.6813], ["H", "2i", 0.2015, 0.7697, 0.3838], ["H", "2i", 0.2294, 0.5474, 0.1314], ["H", "2i", 0.3249, 0.2475, 0.6633], ["H", "2i", 0.3547, 0.3015, 0.1357], ["H", "2i", 0.4398, 0.051, 0.7856], ["O", "2i", 0.0969, 0.7605, 0.8275], ["O", "2i", 0.1435, 0.7832, 0.121], ["N", "2i", 0.2161, 0.5242, 0.9068], ["N", "2i", 0.4671, 0.0676, 0.0129], ["Cl", "2i", 0.066, 0.0354, 0.3466], ["Cl", "2i", 0.2064, 0.508, 0.4046], ["Cl", "2i", 0.4615, 0.8013, 0.5653]], "relaxed_in": "r²SCAN+rVV10", "starting_structure": "a measured one from the Crystallography Open Database"}, "values": {"r²SCAN_gap_without_the_coupling_eV": 0.86, "r²SCAN_gap_with_the_coupling_eV": 0.86, "valence_top_at": "zone-boundary point k = (0, 0, 0.5)", "conduction_bottom_at": "zone-boundary point k = (0, 0.5, −0.5)", "valence_spin_splitting_meV": 0, "valence_spin_splitting_coefficient_α_eV_Å": 0, "conduction_spin_splitting_meV": 0, "conduction_spin_splitting_coefficient_α_eV_Å": 0}, "ground_state": {"method": "r²SCAN+rVV10", "program": "dft", "energy_above_hull_meV_per_atom": 335, "magnetic_order": "none"}, "notes_on_the_results": {"notes": ["Without the coupling, neither edge is a threefold level that lies clear of the other bands, so no split-off energy is given.", "The remaining notes are on the crystal's structure and ground state.", "In our tests on crystals of molecules, so narrow a gap in r²SCAN+rVV10 was typically 25 to 40% narrower than HSE06's, which may itself be too narrow."]}, "run_times": {"this_property": ["r²SCAN single point, 2 runs (50 atoms): 14 s (24 k-points) and 42 s (75 k-points) on 16 vCPUs (Intel Xeon).", "r²SCAN single point with band energies, 2 runs (50 atoms, 48 k-points): 22 s (bands at 75 k-points) and 29 s (bands at 156 k-points) on 16 vCPUs (AMD EPYC).", "r²SCAN+SOC single point with band energies (50 atoms, 36 k-points, with a search for the band edges over many further k-points): 51 s on 16 vCPUs (Intel Xeon).", "Together these used 42 vCPU-minutes."]}}